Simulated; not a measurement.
{"material": "amorphous Ta₆₇Zr₃₃ oxide", "family": "optical oxide films and glasses", "design": {"base": "Ta", "second": "Zr", "second_percent": 33, "third": null, "third_percent": 0, "fourth": null, "fourth_percent": 0}, "nominal_atomic_percent": {"O": 70.01, "Ta": 20.09, "Zr": 9.9}, "method": "One cell of this glass, which learned potentials quenched from the melt and DFT then relaxed. One cell's values scatter about the glass's. Springs kept the hot anions from pairing. So fast a quench leaves more disorder than a real glass has, and the composition may really crystallise or unmix. VASP then calculated the cells in r²SCAN+rVV10 at one k-point, without spin. A cell counts as relaxed if no force is over 0.15 eV/Å. A learned potential proposes how the ions follow a strain or a field, and directions in which it slides are pinned. That can leave one cell's modulus a fifth too high. The moduli are Voigt's averages, an upper bound. Neighbours are counted within 1.32 times the cation's usual distance to its three nearest anions, and their means are over the cations. The mean bond length averages each kind of bond's median. The formation energy is from the elements' crystals and molecules, whose runs had their own cutoff and k-meshes, with no correction. The electrons' responses are plain r²SCAN's. The spectrum is of independent electrons on a finer mesh, with the empty bands raised by HSE06's shift. Tauc's line is fitted where α is 30,000 to 200,000 per cm, and no gap is given where it ends well below the cells' lowest transitions. The index is at 633 nm, from ε∞ in a finite field, with that spectrum's dispersion.", "check_against_measurements": {"summary": "Against measurements on dense films and bulk glasses of oxides and oxynitrides, this method's mean error, and its root-mean-square error in a change, were: density 1% low and 5% (45 cases); Young's modulus 18% low and 21% (29 cases); index 1% high and 3% (34 cases); dielectric constant κ 3% low and 37% (76 cases); Tauc gap 13% low and 23% (31 cases, and 1 with no value). Over amorphous materials of all sorts, they were 1% high and 2% for 50 bond lengths, and 1% high and 13% for 53 coordination numbers. No formation energy or thermal conductivity was compared.", "properties": {"density": {"bar": "met", "least_change_taken_as_resolved": "12%"}, "Young's modulus": {"bar": "missed, with an error in a change of 21% (23% among films), against a bar of 11% and 64% for predicting no change", "least_change_taken_as_resolved": "26%"}, "refractive index": {"bar": "missed, with an error in a change of 4.1% among films, against a bar of 3.5% and 19% for predicting no change", "least_change_taken_as_resolved": "7%"}, "dielectric constant κ": {"bar": "missed, with an error in a change of 37% (45% among films), against a bar of 15% and 90% for predicting no change", "least_change_taken_as_resolved": "57%"}, "Tauc gap": {"bar": "missed, with an error in a change of 23%, against a bar of 9% and 39% for predicting no change", "least_change_taken_as_resolved": "26%"}, "mean bond length": {"bar": "missed, with an error in a change of 2.7% among films, against a bar of 2% and 22% for predicting no change", "least_change_taken_as_resolved": "4%"}, "mean coordination number": {"bar": "missed, with an error in a change of 13% (15% among films), against a bar of 10% and 69% for predicting no change", "least_change_taken_as_resolved": "17%"}}}, "known_limit": "In the comparison with measurements, five of nine films with much La or Zr had a calculated κ of 1.6 to 1.8 times the measured one, though two of LaLuO₃ had a third too little. So a rise in κ that comes from adding either may not be real.", "atoms_in_the_cell": {"O": 70, "Ta": 20, "Zr": 10}, "density_g_per_cm3": 7.35, "youngs_modulus_gpa": 126.125, "mean_coordination": 6.1, "mean_bond_length_angstrom": 2.032, "formation_energy_ev_per_atom": -3.219, "bulk_modulus_gpa": 86.782, "shear_modulus_gpa": 50.138, "failures": [], "structure_from_the_learned_potential": {"cubic_cell_side_angstrom": 11.143, "positions_angstrom": {"O": [[0.037, 7.286, 6.689], [10.583, 9.343, 8.721], [9.24, 3.574, 1.932], [1.481, 2.503, 9.613], [9.184, 9.233, 5.858], [7.075, 2.441, 3.16], [2.36, 8.953, 0.071], [3.721, 10.193, 2.876], [3.387, 4.033, 7.929], [4.219, 2.486, 2.302], [9.519, 5.278, 6.344], [1.312, 3.518, 5.902], [10.256, 0.817, 10.097], [2.764, 1.699, 4.611], [2.614, 0.345, 0.926], [4.103, 1.074, 10.266], [2.335, 8.519, 7.837], [6.23, 9.198, 6.333], [4.137, 5.094, 3.852], [7.441, 9.442, 9.157], [7.171, 8.891, 3.525], [8.829, 2.884, 8.191], [0.33, 7.148, 9.99], [4.983, 2.613, 5.075], [0.001, 2.325, 3.811], [10.9, 8.107, 4.062], [4.945, 10.126, 0.316], [3.813, 8.33, 5.194], [7.197, 1.204, 6.112], [7.985, 0.382, 0.556], [0.867, 10.705, 3.642], [1.613, 10.844, 9.689], [4.541, 6.627, 7.609], [7.329, 5.08, 8.221], [1.919, 3.864, 2.856], [8.912, 2.892, 5.39], [0.742, 10.234, 6.063], [9.975, 0.523, 5.276], [0.841, 4.898, 8.053], [6.742, 5.003, 1.921], [7.936, 7.478, 7.615], [7.774, 3.447, 10.72], [10.464, 4.345, 9.978], [11.064, 1.865, 7.165], [0.426, 5.466, 1.122], [7.373, 6.621, 4.821], [9.383, 10.218, 2.888], [0.327, 10.714, 0.869], [2.43, 1.403, 7.071], [0.185, 8.276, 1.37], [2.144, 7.574, 2.816], [7.094, 1.003, 9.435], [9.078, 6.813, 2.378], [9.154, 9.39, 11.008], [7.067, 8.101, 1.028], [6.147, 10.979, 2.692], [5.52, 6.67, 10.034], [8.57, 6.194, 10.244], [5.041, 7.565, 3.183], [4.459, 10.78, 5.703], [2.735, 5.524, 10.114], [11.039, 5.255, 3.759], [0.517, 2.493, 1.02], [6.002, 2.096, 0.61], [4.408, 9.733, 8.775], [2.142, 6.215, 5.325], [5.289, 3.924, 9.7], [5.059, 1.75, 7.857], [6.719, 4.359, 5.831], [8.766, 11.074, 7.808]], "Ta": [[0.6, 8.876, 7.333], [8.589, 11.007, 9.997], [3.331, 6.851, 4.031], [0.784, 5.471, 10.374], [10.371, 9.962, 4.413], [7.877, 9.32, 7.18], [4.349, 5.453, 9.125], [7.065, 2.708, 5.033], [8.633, 4.403, 9.431], [3.453, 3.302, 3.693], [11.135, 3.582, 2.522], [9.184, 1.612, 6.843], [7.396, 3.351, 1.518], [7.807, 5.824, 6.475], [4.157, 1.338, 6.268], [1.73, 3.214, 7.844], [10.876, 6.907, 2.602], [0.856, 1.128, 10.888], [5.597, 2.041, 9.748], [3.456, 10.251, 10.3]], "Zr": [[7.775, 9.923, 1.785], [0.419, 5.399, 5.951], [7.282, 7.631, 10.24], [0.876, 1.279, 5.386], [4.259, 8.534, 7.172], [0.173, 9.173, 10.652], [5.292, 9.532, 4.036], [4.667, 0.619, 1.514], [1.858, 9.782, 2.086], [7.014, 6.919, 2.883]]}}, "structure_relaxed_by_dft": {"cubic_cell_side_angstrom": 10.848, "positions_angstrom": {"O": [[10.419, 7.323, 6.384], [0.654, 9.162, 7.872], [9.187, 3.446, 1.966], [1.566, 2.968, 9.279], [8.634, 9.106, 5.463], [6.95, 2.584, 3.422], [2.333, 8.903, 10.634], [3.19, 9.661, 2.812], [3.652, 4.109, 7.594], [4.294, 2.843, 2.358], [8.752, 5.158, 7.016], [2.075, 3.153, 5.396], [10.103, 1.288, 9.202], [2.751, 1.343, 3.676], [2.198, 0.351, 0.908], [4.206, 1.329, 10.64], [2.592, 7.574, 7.699], [5.905, 8.709, 5.926], [4.171, 4.928, 4.51], [7.042, 9.509, 8.819], [6.578, 8.69, 3.323], [8.335, 2.734, 7.978], [0.489, 6.459, 9.486], [4.737, 2.119, 5.321], [0.235, 2.359, 3.795], [10.211, 8.174, 3.599], [4.879, 10.03, 0.703], [3.352, 7.807, 5.238], [6.543, 0.469, 6.22], [8.299, 10.363, 0.629], [0.38, 10.586, 3.042], [2.147, 0.46, 9.229], [5.05, 6.194, 6.886], [6.521, 4.882, 8.354], [2.096, 4.415, 3.091], [8.652, 2.318, 5.537], [1.333, 9.715, 5.324], [10.132, 0.395, 5.424], [0.768, 4.642, 7.289], [6.43, 4.856, 1.876], [7.465, 7.43, 7.459], [7.499, 3.422, 10.509], [10.141, 4.113, 9.625], [0.392, 2.03, 6.876], [0.448, 5.296, 1.144], [7.157, 6.265, 4.65], [8.266, 10.744, 3.168], [10.811, 10.426, 10.674], [2.707, 1.329, 6.861], [0.042, 8.041, 0.967], [1.736, 7.261, 2.734], [7.334, 0.986, 9.598], [8.645, 6.525, 2.082], [9.21, 8.663, 9.577], [6.752, 8.016, 0.864], [5.397, 0.075, 3.236], [5.129, 7.138, 9.215], [8.321, 6.081, 9.896], [4.549, 7.146, 3.124], [3.97, 10.079, 5.881], [2.848, 5.306, 9.863], [10.465, 5.207, 3.7], [0.82, 2.707, 0.887], [6.355, 1.635, 1.106], [4.354, 9.967, 8.443], [1.537, 6.287, 5.322], [5.038, 3.895, 10.089], [5.177, 1.762, 8.261], [6.528, 3.903, 5.913], [8.844, 10.632, 7.598]], "Ta": [[1.305, 8.172, 6.363], [8.819, 10.606, 9.729], [2.937, 6.358, 3.94], [0.993, 4.837, 10.191], [9.658, 10.001, 4.057], [7.455, 9.29, 6.86], [4.56, 5.231, 8.87], [6.816, 2.22, 5.21], [8.383, 4.405, 9.001], [3.454, 3.269, 3.975], [0.211, 3.63, 2.52], [9.471, 1.515, 7.101], [7.34, 3.277, 1.672], [6.888, 5.733, 6.416], [4.519, 0.79, 6.759], [2.007, 3.232, 7.348], [10.436, 6.796, 2.333], [0.904, 1.282, 10.341], [5.874, 2.118, 10.012], [3.56, 10.304, 10.138]], "Zr": [[6.738, 10.045, 1.802], [10.506, 5.485, 5.833], [7.19, 7.68, 9.764], [1.276, 0.986, 5.058], [4.404, 8.114, 7.3], [0.397, 8.431, 9.697], [4.691, 9.108, 4.112], [3.987, 0.868, 2.011], [1.49, 9.376, 1.852], [6.672, 6.767, 2.636]]}}, "run_times": ["melt and quench on the learned potential PET-MAD-S 1.6 (with VASP's single points, to correct its pressure), 6 runs (97 to 100 atoms): 3,324 to 7,457 s each on 4 vCPUs (AMD EPYC, Intel Xeon).", "r²SCAN+rVV10 relaxation in VASP, 6 runs (97 to 100 atoms): 479 to 2,809 s each on 16 vCPUs (AMD EPYC, Intel Xeon).", "r²SCAN response to a field in VASP, 4 runs (100 atoms): 1,659 to 3,192 s each on 16 vCPUs (AMD EPYC).", "r²SCAN+rVV10 force constants in VASP, 4 runs (100 atoms): 676 to 943 s each on 16 vCPUs (AMD EPYC).", "r²SCAN+rVV10 elastic constants in VASP, 6 runs (97 to 100 atoms): 937 to 1,542 s each on 16 vCPUs (AMD EPYC, Intel Xeon).", "HSE06 levels in VASP, 4 runs (100 atoms): 219 to 404 s each on 16 vCPUs (AMD EPYC).", "r²SCAN optical spectrum in VASP, 4 runs (100 atoms): 920 to 1,114 s each on 16 vCPUs (AMD EPYC)."]}